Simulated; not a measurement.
{"material": "amorphous Ge₂₅Te₆₆Se₉", "family": "selector and phase-change alloys", "design": {"base": "Te", "second": "Se", "second_percent": 9, "third": "Ge", "third_percent": 25, "fourth": null, "fourth_percent": 0}, "nominal_atomic_percent": {"Ge": 25.0, "Se": 9.0, "Te": 66.0}, "method": "One cell of this glass, which learned potentials quenched from the melt and DFT then relaxed. One cell's values scatter about the glass's. The melts were cooled under a load, which was chosen to bring six trial glasses near their measured densities. So fast a quench leaves more disorder than a real glass has, and the composition may really crystallise or unmix. VASP then calculated the cells in r²SCAN+rVV10 at one k-point, without spin. A cell counts as relaxed if no force is over 0.15 eV/Å. A learned potential proposes how the ions follow a strain or a field, and directions in which it slides are pinned. That can leave one cell's modulus a fifth too high. The moduli are Voigt's averages, an upper bound. Neighbours are counted within 0.4 Å of the sum of their covalent radii but not across four-membered rings, and their means are over the atoms. The mean bond length averages each kind of bond's median. The formation energy is from the elements' crystals and molecules, whose runs had their own cutoff and k-meshes, with no correction. The electrons' responses are plain r²SCAN's. The spectrum is of independent electrons on a finer mesh, with the empty bands raised by HSE06's shift. Tauc's line is fitted where α is 100,000 to 400,000 per cm. The index is at 1550 nm, from that spectrum alone. The index leaves out the defects' absorption, below the Tauc gap or under 0.25 eV in r²SCAN. A nearly gapless cell's index can be a fifth from the others'.", "check_against_measurements": {"summary": "Against measurements on chalcogenide films and glasses, this method's mean error, and its root-mean-square error in a change, were: density 3% low and 4% (32 cases, and 1 with no value); Young's modulus 14% low and 20% (32 cases); index 7% high and 11% (18 cases); dielectric constant κ 4% high and 24% (8 cases, and 2 with no value); Tauc gap 22% low and 29% (27 cases). Over amorphous materials of all sorts, they were 1% high and 2% for 50 bond lengths, and 1% high and 13% for 53 coordination numbers. Between like materials the Tauc gap did no better than predicting no change. There were too few cases to judge dielectric constant κ. No formation energy or thermal conductivity was compared.", "properties": {"density": {"bar": "met", "least_change_taken_as_resolved": "10%"}, "Young's modulus": {"bar": "missed, with an error in a change of 20%, against a bar of 13% and 44% for predicting no change", "least_change_taken_as_resolved": "22%"}, "refractive index": {"bar": "missed, with an error in a change of 11%, against a bar of 3.5% and 22% for predicting no change", "least_change_taken_as_resolved": "13%"}, "mean bond length": {"bar": "missed, with an error in a change of 2.7% among films, against a bar of 2% and 22% for predicting no change", "least_change_taken_as_resolved": "4%"}, "mean coordination number": {"bar": "missed, with an error in a change of 13% (15% among films), against a bar of 10% and 69% for predicting no change", "least_change_taken_as_resolved": "17%"}}, "failed": {"Tauc gap, between like materials": "an error in a change of 29%, against a bar of 9% and 24% for predicting no change"}}, "atoms_in_the_cell": {"Ge": 25, "Se": 9, "Te": 66}, "density_g_per_cm3": 5.357, "youngs_modulus_gpa": 20.001, "mean_coordination": 2.66, "mean_bond_length_angstrom": 2.683, "formation_energy_ev_per_atom": 0.044, "static_dielectric_constant": 28.309, "refractive_index": 4.436, "tauc_gap_ev": 0.627, "bulk_modulus_gpa": 16.914, "shear_modulus_gpa": 7.675, "electronic_dielectric_constant": 15.876, "hse06_gap_between_levels_at_gamma_ev": 0.858, "failures": [], "structure_from_the_learned_potential": {"cubic_cell_side_angstrom": 14.888, "positions_angstrom": {"Ge": [[5.429, 12.102, 4.117], [0.521, 5.57, 13.535], [9.126, 2.825, 1.934], [2.923, 3.748, 4.638], [14.319, 2.136, 11.818], [10.824, 3.281, 5.123], [14.5, 0.714, 8.334], [2.704, 11.229, 10.715], [14.886, 2.964, 7.203], [0.105, 6.301, 5.469], [3.7, 11.411, 7.298], [0.85, 6.953, 1.71], [5.208, 1.144, 3.563], [4.26, 9.927, 3.893], [7.894, 9.196, 4.65], [1.956, 9.421, 13.401], [10.675, 12.501, 10.374], [11.451, 10.558, 5.015], [6.027, 4.546, 2.766], [11.615, 0.219, 0.836], [9.004, 6.281, 10.74], [3.07, 12.464, 0.698], [11.61, 4.117, 8.1], [2.388, 1.885, 13.652], [12.428, 4.024, 0.24]], "Se": [[11.618, 2.01, 6.981], [2.959, 9.612, 5.886], [14.343, 3.976, 5.102], [10.88, 5.458, 6.192], [6.301, 2.436, 1.699], [7.704, 11.588, 4.72], [5.299, 3.909, 4.967], [13.909, 4.557, 8.766], [12.908, 1.122, 10.109]], "Te": [[13.288, 4.526, 12.317], [9.979, 7.237, 12.995], [5.532, 5.024, 8.64], [5.634, 10.644, 8.855], [7.547, 0.693, 11.521], [6.443, 5.929, 11.385], [6.036, 8.117, 3.199], [13.296, 7.643, 7.226], [4.243, 9.818, 0.006], [1.83, 0.007, 9.557], [4.897, 12.633, 10.682], [12.218, 13.365, 12.311], [2.84, 5.6, 12.498], [9.964, 14.716, 9.169], [10.073, 3.919, 10.22], [13.72, 13.871, 6.57], [6.818, 9.388, 13.658], [2.981, 8.564, 11.117], [14.609, 8.079, 14.104], [3.724, 14.372, 13.28], [8.721, 10.964, 11.056], [5.329, 13.494, 1.932], [10.051, 11.36, 7.008], [0.41, 4.368, 0.939], [4.338, 7.242, 7.374], [2.684, 1.906, 2.794], [8.099, 12.623, 13.202], [2.631, 2.806, 7.076], [0.469, 14.082, 2.313], [8.383, 5.599, 2.754], [10.257, 8.596, 3.753], [2.541, 6.277, 3.864], [4.432, 13.562, 6.012], [10.035, 8.15, 9.142], [0.56, 8.186, 9.279], [14.78, 0.745, 13.936], [13.472, 7.317, 3.106], [11.827, 6.595, 0.825], [1.874, 6.064, 8.001], [1.134, 11.887, 12.741], [11.902, 2.768, 2.818], [9.362, 10.955, 0.113], [5.934, 1.168, 13.722], [2.188, 10.097, 2.328], [12.158, 7.627, 11.042], [11.782, 12.616, 3.424], [4.107, 5.759, 1.49], [9.574, 3.545, 14.22], [7.169, 6.669, 14.16], [10.606, 1.061, 13.285], [1.426, 11.934, 8.498], [7.592, 8.201, 7.16], [13.421, 10.097, 11.477], [12.322, 11.128, 8.893], [11.844, 12.38, 0.091], [13.91, 9.954, 5.774], [7.699, 14.032, 7.635], [7.922, 5.406, 7.195], [14.434, 11.585, 2.978], [8.336, 2.476, 4.853], [5.34, 1.556, 10.06], [9.02, 14.868, 1.515], [1.882, 2.577, 10.92], [0.773, 0.308, 4.889], [6.745, 1.748, 7.688], [8.849, 14.681, 4.329]]}}, "structure_relaxed_by_dft": {"cubic_cell_side_angstrom": 15.027, "positions_angstrom": {"Ge": [[5.478, 12.191, 4.202], [0.326, 5.643, 13.697], [9.194, 2.859, 1.972], [2.774, 3.915, 4.777], [14.545, 2.215, 11.937], [10.946, 3.345, 5.117], [14.651, 0.723, 8.499], [2.683, 11.293, 10.932], [15.018, 2.919, 7.262], [0.559, 6.381, 5.902], [3.756, 11.551, 7.48], [0.653, 6.927, 1.734], [5.094, 1.388, 3.845], [4.275, 10.049, 4.063], [7.891, 9.326, 4.728], [1.832, 9.288, 13.594], [10.968, 12.597, 10.559], [11.54, 10.459, 5.048], [6.015, 4.536, 2.679], [11.624, 0.093, 0.957], [9.141, 6.368, 10.571], [3.194, 12.289, 0.698], [11.814, 4.146, 8.098], [2.526, 2.054, 13.72], [12.36, 3.971, 0.072]], "Se": [[11.885, 2.054, 6.913], [3.111, 9.639, 6.146], [14.715, 4.196, 5.233], [11.156, 5.508, 6.204], [6.233, 2.322, 1.83], [7.747, 11.71, 4.9], [5.262, 3.877, 4.925], [14.072, 4.561, 8.869], [13.088, 1.151, 10.297]], "Te": [[13.299, 4.529, 12.391], [10.131, 7.367, 12.819], [5.766, 4.769, 8.444], [5.551, 10.704, 9.18], [7.596, 0.839, 11.473], [6.614, 5.889, 11.316], [6.036, 8.231, 3.274], [13.663, 7.789, 7.198], [4.168, 9.661, 0.043], [1.905, 0.087, 9.677], [4.916, 12.621, 11.086], [12.351, 13.44, 12.626], [2.69, 5.828, 12.751], [10.365, 14.82, 9.303], [10.111, 3.939, 10.056], [14.008, 13.965, 6.741], [6.444, 9.529, 13.385], [3.001, 8.588, 11.286], [14.41, 8.082, 14.277], [4.036, 14.826, 13.599], [8.891, 11.148, 11.098], [5.251, 13.51, 1.986], [10.303, 11.294, 7.105], [0.329, 4.345, 0.912], [4.446, 7.047, 7.392], [2.546, 2.077, 2.941], [8.189, 12.888, 13.16], [2.679, 2.803, 7.188], [0.068, 14.62, 2.549], [8.307, 5.652, 2.515], [10.218, 8.5, 3.884], [2.5, 6.439, 3.798], [4.432, 13.635, 6.094], [10.152, 8.36, 9.024], [0.677, 8.289, 9.454], [0.118, 0.721, 13.94], [13.329, 7.04, 3.042], [11.947, 6.675, 0.64], [1.981, 6.026, 8.281], [1.028, 11.82, 12.949], [11.963, 2.876, 2.768], [9.128, 11.11, 0.04], [6.321, 1.399, 13.849], [2.204, 10.388, 2.496], [12.244, 7.667, 10.848], [11.61, 12.524, 3.413], [4.134, 5.768, 1.427], [9.629, 3.546, 14.356], [7.196, 6.887, 13.932], [10.898, 1.083, 13.492], [1.504, 12.149, 8.694], [7.533, 8.468, 7.266], [13.811, 10.183, 11.53], [12.769, 11.31, 9.143], [11.679, 12.282, 0.186], [14.116, 10.031, 5.559], [8.189, 14.109, 7.709], [8.052, 5.727, 7.093], [14.37, 12.033, 2.969], [8.425, 2.562, 4.979], [5.315, 1.339, 10.007], [9.003, 15.0, 1.613], [1.92, 2.737, 10.948], [0.883, 0.436, 5.1], [6.943, 1.591, 7.74], [8.982, 14.919, 4.427]]}}, "run_times": ["melt and quench on a learned NEP in LAMMPS, and an anneal on PET-MAD-S 1.6, 6 runs (100 atoms): 846 to 1,063 s each on 4 vCPUs (AMD EPYC).", "r²SCAN+rVV10 relaxation in VASP, 6 runs (100 atoms): 739 to 3,004 s each on 16 vCPUs (AMD EPYC).", "r²SCAN response to a field in VASP, 3 runs (100 atoms): 1,398 to 4,991 s each on 16 vCPUs (AMD EPYC, Intel Xeon).", "r²SCAN+rVV10 force constants in VASP, 3 runs (100 atoms): 581 to 1,120 s each on 16 vCPUs (AMD EPYC, Intel Xeon).", "r²SCAN+rVV10 elastic constants in VASP, 6 runs (100 atoms): 825 to 1,667 s each on 16 vCPUs (AMD EPYC, Intel Xeon).", "HSE06 levels in VASP, 4 runs (100 atoms): 206 to 253 s each on 16 vCPUs (AMD EPYC, Intel Xeon).", "r²SCAN optical spectrum in VASP, 4 runs (100 atoms): 534 to 1,012 s each on 16 vCPUs (AMD EPYC).", "r²SCAN response to a field in VASP, with no result: 74 s on 16 vCPUs (Intel Xeon)."]}